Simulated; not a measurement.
{"material": "amorphous Hf₀.₉Al₀.₁O₁.₉₅ on InAlAs₂", "family": "amorphous insulators on silicon, germanium and other cubic channels", "design": {"channel": "InAlAs2", "host": "Hf", "guest": "Al", "share": 0.1, "nitrogen": 0}, "what": "one cell of amorphous Hf₀.₉Al₀.₁O₁.₉₅", "formula": "Al4Hf31O68", "method": "Quenched from the melt with the learned potential PET-MAD, which also gave the vibrations, and relaxed with its cell in r²SCAN (our DFT code). The gap with vibrations is from one snapshot, so its difference from the gap at rest is noisy. A gap is at Γ. It passes over one filled level for every 20 anions, and up to as many empty ones that are spread over fewer than ten atoms. The optical permittivity is from r²SCAN in VASP.", "check_against_measurements": {"summary": "This method failed its check, against internal photoemission from one group on 12 channels and photoemission from seven groups on silicon. Between channels, a change in the insulator's conduction edge over the channel's valence edge was 0.68 eV off (root mean square), where 0.5 was allowed and predicting no change gives 0.70. A change of insulator was 0.69 eV off for electrons, against 0.64, and 0.87 for holes, against 0.92. Without silica, both were about twice as far off as predicting no change. Against internal photoemission, the conduction edges of insulators other than silica lay 0.5 eV too low on silicon, on average, and 0.5 eV too high on germanium. Barriers for holes were 0.7 eV too high on average, and Al₂O₃'s and HfO₂'s on silicon 0.9 to 2.3 eV too high. Nine of the alloy channels weren't compared, SiGe among them. The channel's gap, which the barrier for electrons subtracts, is unchecked, as are the density, the permittivity and the bonds.", "properties": {}}, "caveats": ["By our own rule, a cell is partly crystallised if its cations' strongest Bragg peak is over half a perfect crystal's. Glassy ones have 0.15 to 0.4 of it, and some lie between.", "The hybrid's gaps of these glasses can miss those of real films by about 2 eV either way. Silica's is 9.9 eV against a measured 8.9 (Afanas'ev and Stesmans, 2000)."], "quench_ps": 14.4, "partly_crystallised": false, "density_g_cm3": 8.435, "optical_permittivity_zz": 3.957, "gap_ev": {"r2scan": 4.796, "hse06": 5.893, "dielectric_dependent_pbe0": 6.679, "dielectric_dependent_pbe0_with_vibrations": 6.128}, "cations": {"Al": {"anions_around": 4.0, "median_bond_angstrom": 1.757}, "Hf": {"anions_around": 6.387, "median_bond_angstrom": 2.103}}, "largest_force_left_ev_angstrom": 0.051, "structure_from_learned_potential": {"lattice_angstrom": [[10.975, 0.0, 0.0], [0.0, 10.975, 0.0], [0.0, 0.0, 10.975]], "sites_fractional": [["Al", 0.7032, 0.7937, 0.4647], ["O", 0.0029, 0.3124, 0.2503], ["Hf", 0.4026, 0.6845, 0.0294], ["Hf", 0.7114, 0.4913, 0.372], ["Hf", 0.812, 0.6179, 0.8469], ["Hf", 0.9385, 0.2899, 0.4335], ["O", 0.3404, 0.6717, 0.5673], ["O", 0.8791, 0.4602, 0.4683], ["O", 0.3218, 0.1404, 0.8843], ["O", 0.7123, 0.7794, 0.8543], ["O", 0.0666, 0.9307, 0.3263], ["O", 0.1523, 0.8923, 0.6125], ["Hf", 0.1577, 0.4237, 0.295], ["O", 0.3879, 0.6409, 0.2093], ["Hf", 0.7389, 0.0817, 0.9971], ["O", 0.2096, 0.9153, 0.8595], ["O", 0.9175, 0.141, 0.9543], ["Hf", 0.7389, 0.3565, 0.7103], ["O", 0.2634, 0.3869, 0.9014], ["Hf", 0.4837, 0.285, 0.5544], ["Al", 0.7415, 0.1869, 0.2736], ["Hf", 0.2809, 0.7999, 0.7013], ["O", 0.8673, 0.1231, 0.3507], ["O", 0.2852, 0.5276, 0.3844], ["O", 0.7523, 0.3099, 0.3703], ["O", 0.1322, 0.4222, 0.7142], ["Hf", 0.4545, 0.4665, 0.2353], ["O", 0.098, 0.158, 0.754], ["O", 0.5301, 0.5523, 0.3792], ["O", 0.6134, 0.0961, 0.2421], ["O", 0.7468, 0.924, 0.0913], ["Hf", 0.3854, 0.9586, 0.9392], ["O", 0.7765, 0.6561, 0.0322], ["O", 0.6274, 0.4223, 0.1989], ["Hf", 0.0827, 0.0649, 0.9177], ["Hf", 0.1369, 0.5209, 0.8784], ["O", 0.2972, 0.3676, 0.1833], ["O", 0.734, 0.6411, 0.4972], ["O", 0.7524, 0.9097, 0.3592], ["Hf", 0.3983, 0.6942, 0.3915], ["Hf", 0.26, 0.286, 0.7367], ["O", 0.2436, 0.7918, 0.3333], ["Hf", 0.0665, 0.7363, 0.3372], ["O", 0.4311, 0.9456, 0.2645], ["O", 0.4466, 0.3084, 0.7529], ["Hf", 0.0981, 0.7989, 0.9864], ["O", 0.108, 0.3742, 0.4603], ["O", 0.5489, 0.0466, 0.9891], ["O", 0.6032, 0.1692, 0.6621], ["O", 0.3797, 0.9099, 0.567], ["Hf", 0.2366, 0.952, 0.2188], ["Hf", 0.2285, 0.0312, 0.5257], ["O", 0.3068, 0.8487, 0.0759], ["O", 0.1874, 0.6446, 0.7375], ["O", 0.2646, 0.0829, 0.3543], ["O", 0.9877, 0.6411, 0.9223], ["O", 0.1239, 0.2121, 0.0252], ["Hf", 0.8252, 0.8961, 0.7528], ["O", 0.3174, 0.1563, 0.6135], ["O", 0.1112, 0.9672, 0.0767], ["O", 0.9703, 0.9052, 0.8807], ["Hf", 0.2146, 0.5265, 0.5721], ["Hf", 0.5392, 0.9956, 0.6076], ["O", 0.7319, 0.0292, 0.8262], ["O", 0.8328, 0.4284, 0.0272], ["O", 0.7828, 0.2164, 0.123], ["O", 0.6904, 0.2624, 0.8797], ["O", 0.682, 0.8797, 0.6022], ["O", 0.4068, 0.7858, 0.8634], ["Hf", 0.9061, 0.6154, 0.561], ["O", 0.0531, 0.124, 0.5026], ["Hf", 0.6043, 0.9059, 0.2369], ["Al", 0.981, 0.1379, 0.6479], ["O", 0.0566, 0.4468, 0.0378], ["Hf", 0.9267, 0.5785, 0.1158], ["O", 0.5558, 0.7909, 0.0888], ["Hf", 0.5276, 0.173, 0.8391], ["O", 0.2223, 0.6491, 0.9816], ["O", 0.6741, 0.4924, 0.8422], ["O", 0.4556, 0.31, 0.3603], ["Hf", 0.436, 0.1371, 0.2938], ["O", 0.4941, 0.2841, 0.0099], ["O", 0.0793, 0.6282, 0.495], ["Hf", 0.9563, 0.2901, 0.0707], ["O", 0.0637, 0.5675, 0.2552], ["O", 0.3309, 0.3877, 0.5873], ["O", 0.0149, 0.7516, 0.1446], ["O", 0.9204, 0.7822, 0.4504], ["O", 0.8168, 0.5787, 0.2586], ["O", 0.8646, 0.4942, 0.7106], ["O", 0.8817, 0.7245, 0.707], ["Al", 0.6968, 0.791, 0.013], ["O", 0.9027, 0.999, 0.6203], ["O", 0.8768, 0.2557, 0.6214], ["Hf", 0.9239, 0.9719, 0.4308], ["O", 0.6301, 0.3958, 0.5736], ["O", 0.3323, 0.1029, 0.1299], ["O", 0.5604, 0.7916, 0.385], ["Hf", 0.6389, 0.4075, 0.0092], ["O", 0.5028, 0.1082, 0.4649], ["O", 0.4921, 0.5249, 0.0358], ["Hf", 0.3081, 0.2617, 0.0312], ["O", 0.4715, 0.0012, 0.7741]]}, "structure_after_r2scan": {"lattice_angstrom": [[10.867, -0.223, -0.028], [-0.223, 11.141, -0.033], [-0.028, -0.033, 10.946]], "sites_fractional": [["Al", 0.702, 0.7932, 0.4619], ["O", 0.999, 0.3139, 0.2502], ["Hf", 0.4019, 0.6822, 0.0284], ["Hf", 0.7091, 0.4899, 0.3723], ["Hf", 0.8106, 0.6192, 0.8431], ["Hf", 0.9338, 0.2961, 0.4378], ["O", 0.341, 0.6741, 0.5639], ["O", 0.8751, 0.4613, 0.4721], ["O", 0.3157, 0.1376, 0.8927], ["O", 0.7115, 0.776, 0.8539], ["O", 0.0674, 0.9292, 0.3216], ["O", 0.1541, 0.885, 0.6098], ["Hf", 0.1525, 0.4283, 0.2911], ["O", 0.3848, 0.6381, 0.2056], ["Hf", 0.7382, 0.08, 0.9885], ["O", 0.2101, 0.9115, 0.8546], ["O", 0.9178, 0.1435, 0.9425], ["Hf", 0.7381, 0.3536, 0.711], ["O", 0.2562, 0.3839, 0.9039], ["Hf", 0.4808, 0.2869, 0.5564], ["Al", 0.7486, 0.1823, 0.2756], ["Hf", 0.2824, 0.796, 0.697], ["O", 0.8676, 0.1248, 0.363], ["O", 0.2861, 0.5268, 0.3837], ["O", 0.7521, 0.3107, 0.3634], ["O", 0.1292, 0.4192, 0.7117], ["Hf", 0.4513, 0.4679, 0.2352], ["O", 0.1022, 0.1572, 0.7535], ["O", 0.5295, 0.5538, 0.3773], ["O", 0.6175, 0.0917, 0.2492], ["O", 0.7475, 0.9258, 0.0847], ["Hf", 0.3845, 0.9541, 0.9357], ["O", 0.7751, 0.654, 0.0311], ["O", 0.6237, 0.425, 0.1987], ["Hf", 0.0829, 0.0636, 0.9178], ["Hf", 0.133, 0.5177, 0.8758], ["O", 0.2899, 0.3748, 0.1807], ["O", 0.7331, 0.6433, 0.494], ["O", 0.7578, 0.9068, 0.3562], ["Hf", 0.3954, 0.6932, 0.3874], ["Hf", 0.2579, 0.2916, 0.7374], ["O", 0.243, 0.7892, 0.3317], ["Hf", 0.0631, 0.737, 0.3353], ["O", 0.433, 0.9439, 0.2579], ["O", 0.4464, 0.3157, 0.7584], ["Hf", 0.1028, 0.7981, 0.9841], ["O", 0.1055, 0.3796, 0.4595], ["O", 0.5467, 0.0522, 0.9924], ["O", 0.6055, 0.1824, 0.6708], ["O", 0.387, 0.9163, 0.5752], ["Hf", 0.2378, 0.9505, 0.2196], ["Hf", 0.2329, 0.0308, 0.536], ["O", 0.302, 0.8452, 0.0734], ["O", 0.1864, 0.6398, 0.7336], ["O", 0.275, 0.0678, 0.3659], ["O", 0.9871, 0.6377, 0.9199], ["O", 0.1195, 0.209, 0.0326], ["Hf", 0.8251, 0.894, 0.7509], ["O", 0.3242, 0.1624, 0.6187], ["O", 0.1163, 0.9679, 0.0721], ["O", 0.9692, 0.9055, 0.8807], ["Hf", 0.2128, 0.5245, 0.5693], ["Hf", 0.5497, 0.0034, 0.6155], ["O", 0.727, 0.0231, 0.8174], ["O", 0.8277, 0.4242, 0.0363], ["O", 0.7907, 0.2028, 0.1247], ["O", 0.69, 0.261, 0.8866], ["O", 0.6809, 0.8794, 0.5992], ["O", 0.4076, 0.7881, 0.8601], ["Hf", 0.9052, 0.6189, 0.5598], ["O", 0.0623, 0.121, 0.5056], ["Hf", 0.6062, 0.9059, 0.2342], ["Al", 0.9829, 0.1392, 0.6462], ["O", 0.0533, 0.4462, 0.0352], ["Hf", 0.925, 0.5758, 0.1146], ["O", 0.5562, 0.7895, 0.0862], ["Hf", 0.5191, 0.1807, 0.8452], ["O", 0.2219, 0.6471, 0.9764], ["O", 0.6748, 0.4866, 0.8396], ["O", 0.4519, 0.3078, 0.3608], ["Hf", 0.4431, 0.1335, 0.3003], ["O", 0.49, 0.2869, 0.0131], ["O", 0.0789, 0.6273, 0.491], ["Hf", 0.9547, 0.288, 0.0691], ["O", 0.0656, 0.5702, 0.2505], ["O", 0.3312, 0.3916, 0.5886], ["O", 0.0182, 0.751, 0.1414], ["O", 0.9233, 0.7848, 0.4532], ["O", 0.8204, 0.5802, 0.2619], ["O", 0.8672, 0.4961, 0.7111], ["O", 0.88, 0.7261, 0.7054], ["Al", 0.6998, 0.7882, 0.0126], ["O", 0.9042, 0.9995, 0.6203], ["O", 0.8802, 0.2553, 0.6228], ["Hf", 0.9292, 0.9722, 0.4304], ["O", 0.634, 0.3971, 0.5717], ["O", 0.3277, 0.1124, 0.1449], ["O", 0.5597, 0.7904, 0.3791], ["Hf", 0.6349, 0.4117, 0.0093], ["O", 0.5109, 0.1118, 0.4727], ["O", 0.4915, 0.5285, 0.0318], ["Hf", 0.3025, 0.2605, 0.0366], ["O", 0.4701, 0.0099, 0.7769]]}, "run_times": ["r²SCAN and HSE06 on the channel's crystal in our DFT code (8 atoms): 322 s on 16 vCPUs (Intel Xeon).", "melt, quench and vibrations of the glass with PET-MAD, 6 runs (103 atoms): 2,058 to 2,235 s each on 4 vCPUs (AMD EPYC).", "r²SCAN relaxation of the glass in our DFT code, 6 runs (103 atoms): 117 to 565 s each on 16 vCPUs (AMD EPYC, Intel Xeon).", "levels of the glass in our DFT code, once with HSE06 and twice with dielectric-dependent PBE0, 6 runs (103 atoms): 446 to 1,844 s each on 16 vCPUs (AMD EPYC, Intel Xeon).", "melt and quench of the insulator on the channel with PET-MAD, 10 runs (230 atoms): 615 to 1,079 s each on 16 vCPUs (AMD EPYC, Intel Xeon).", "r²SCAN relaxation of the stack in our DFT code, 10 runs (230 atoms): 261 to 886 s each on 16 vCPUs (AMD EPYC, Intel Xeon)."]}